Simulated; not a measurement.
{"formula": "BiMgVO5", "space_group": "P2_1/c", "property": "point defect", "of": {"defect": "Bi vacancy"}, "method": {"name": "HSE06 supercell at one k-point, with the atoms held where r²SCAN left them after a search in PBEsol, and corrected for its size", "program": "VASP 6.6.1, with our DFT code for the band gap and the permittivities, and pydefect 0.10.1 for the correction"}, "notes": ["Charges from +3 to −3 were calculated, in a supercell of 96 atoms whose images lie 10.4 Å apart. There, at one mean-value k-point, away from Γ, VASP relaxed 58 defect structures with PBEsol, and then, with r²SCAN, the best at each charge that the defect held. A relaxation stops, often at its first step in the second functional, once it is predicted to gain under 4 meV more in the first or 8 meV in the second, and that gain is counted. One that runs out of steps may have up to 50 meV left. The size correction (after Kumagai and Oba) uses a static permittivity of 9 to 22 by axis.", "Each charge's spin was chosen at a k-point that splits degenerate levels, and in PBEsol unless another came close there, so a higher one may be the true one. Only the nearest neighbours are listed, so longer bonds may be left out.", "In such a compound of Bi and V, HSE06's gap may be too wide as well as too narrow, and the levels' depths err with it.", "The remaining notes are on the crystal's structure and ground state.", "With spin–orbit coupling a gap in r²SCAN is usually too narrow, so it needn't be nearer the real one than the gap without."], "caution": "Some of these results are doubtful; see the notes after them.", "values": {"host_band_gap_eV": 4.4, "stable_charges": [2, 1, 0, -1, -3], "further_charges_may_be_stable": true, "transition_levels": [{"charges": "+2/+1", "above_valence_band_eV": 1.05, "below_conduction_band_eV": 3.35}, {"charges": "+1/0", "above_valence_band_eV": 1.33, "below_conduction_band_eV": 3.06}, {"charges": "0/-1", "above_valence_band_eV": 1.61, "below_conduction_band_eV": 2.79}, {"charges": "-1/-3", "above_valence_band_eV": 1.78, "below_conduction_band_eV": 2.62}]}, "structure": {"cell": {"a": 5.31, "b": 11.605, "c": 7.847, "beta": 113.03}, "sites": [["Bi", "4e", 0.0656, 0.0947, 0.1796], ["Mg", "4e", 0.4491, 0.079, 0.8236], ["V", "4e", 0.1897, 0.6492, 0.9732], ["O", "4e", 0.1493, 0.1729, 0.6311], ["O", "4e", 0.2373, 0.0261, 0.9837], ["O", "4e", 0.2569, 0.5731, 0.1741], ["O", "4e", 0.2958, 0.5699, 0.8261], ["O", "4e", 0.3261, 0.7145, 0.5155]], "relaxed_in": "r²SCAN", "starting_structure": "a calculated one from the Materials Project"}, "ground_state": {"method": "r²SCAN", "program": "our DFT code", "energy_above_hull_meV_per_atom": 0, "magnetic_order": "none"}, "notes_on_the_results": {"notes": ["VASP then ran HSE06 on seven of the defect's structures and on the perfect cell, with the atoms held. Those are the states that were stable in r²SCAN or might become so, and the hybrid hasn't tested any other charge. The valence-band top is the perfect cell's highest level, moved by r²SCAN's step from its k-point to the true top, and the gap of 4.4 eV is HSE06's by our DFT code. These values leave out spin–orbit coupling, which narrows the ground state's gap by 0.11 eV.", "As the Fermi level rises through the gap, the defect's charge goes from +2 to +1, then 0, then −1, then −3. (+2/+1) lies 1.05 eV above the valence-band top and 3.35 eV below the conduction-band bottom. (+1/0) lies 1.33 eV above the valence-band top and 3.06 eV below the conduction-band bottom. (0/−1) lies 1.61 eV above the valence-band top and 2.79 eV below the conduction-band bottom. (−1/−3) lies 1.78 eV above the valence-band top and 2.62 eV below the conduction-band bottom. It takes more than one electron at once, but there the charge −2 lies 0.07 eV higher, so near that a negative U isn't shown.", "Counting from the valence-band top, the study from r²SCAN's energies, in the same gap, has (+2/+1) at 0.95 eV; (+1/0) at 1.20 eV; (0/−2) at 1.54 eV; (−2/−3) at 1.88 eV.", "At a charge of −3, its 5 nearest O (at first 2.14 to 2.47 Å away) move by 0.1 to 0.4 Å outwards. At a charge of −1, one O atom nearby moves 1.0 Å, and then has 1 O at 1.54 Å. At a charge of 0, with one unpaired electron and 91% of the atoms' spin on two O, one O atom nearby moves 1.4 Å, and then has 1 O at 1.37 Å. At a charge of +1, with two unpaired electrons and 96% of the atoms' spin on two O, one O atom nearby moves 1.1 Å towards the site, and then has 1 O at 1.23 Å, while one other O atom moves 1.1 Å towards the site. At a charge of +2, with one unpaired electron and 77% of the atoms' spin on two O, one O atom nearby moves 2.7 Å towards the site, and then has 1 V at 1.66 Å, while one other O atom moves 2.5 Å, and 3 atoms have between them formed 2 O–O bonds of 1.34 to 1.38 Å.", "At a charge of +2, HSE06 leaves a force of 1.4 eV/Å, net of any in the perfect cell, on an atom, so that state might gain up to some tenths of an eV by relaxing.", "At a charge of +3 at least one starting structure didn't settle, or rearranged the whole cell, and is left out. At a charge of −1 or above, the vacancy's holes can bond the anions around it in many ways. So further starting structures brought those anions together, or moved one towards the empty site. The most promising new structures, if any, were also relaxed in r²SCAN, and count where it finds them clearly lower. A still lower one isn't ruled out.", "The remaining notes are on the crystal's structure and ground state.", "Learned potentials relaxed some other structures of this formula and put them higher, and DFT didn't calculate them, so one may still be lower.", "The ground state's band edges weren't searched for again with spin–orbit coupling, so its gap with that may be too wide.", "Without spin–orbit coupling, a wide gap in r²SCAN of an oxide of Bi is typically within about 10% of the measured edge of absorption."], "on_the_method": {"known_error": "This sort of defect wasn't checked systematically, but donors' levels deeper than 0.1 eV were 0.3 eV from measured ones on average, and anion vacancies' 0.5 eV."}}, "run_times": {"this_property": ["Our DFT code, r²SCAN single point (32 atoms, 24 k-points): 20 s on 4 vCPUs (AMD EPYC).", "Our DFT code, HSE06 single point with band energies (32 atoms, 12 k-points, bands at 5 k-points): 3.6 min on 16 vCPUs (AMD EPYC).", "Our DFT code, r²SCAN single point with band energies (32 atoms, 48 k-points, bands at 4 k-points): 12 s on 16 vCPUs (AMD EPYC).", "Our DFT code, r²SCAN DFPT Γ-point phonons, permittivity and Born charges with their ground state (32 atoms, 24 k-points, further k-points of its own for the field's response): 99 s on 16 vCPUs (AMD EPYC).", "pydefect, finite-size charge corrections, 66 runs: 2 to 4 s each on 4 vCPUs, summing to 2.9 min.", "Its runs, timed or not, include those on the perfect crystal, and the semilocal search for the defect's structures."]}}